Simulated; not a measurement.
{"formula": "C8H7N3S2", "space_group": "P2_12_12_1", "property": "spin–orbit splittings at the band edges", "method": {"name": "r²SCAN with spin–orbit coupling", "program": "dft", "known_error": "In our tests on 11 semiconductors with no atom heavier than tellurium, r²SCAN's split-off energies were typically 5% under the measured ones (in Carrier and Wei, arXiv:cond-mat/0403409), while its gaps are usually too narrow, and its spin splittings have had only one test against measurement (Sakano et al., arXiv:1205.3005)."}, "notes": ["The bands, and so the gap, were made self-consistent with spin–orbit coupling, with no atom moved.", "Coordinates of k are in the reciprocal axes of the conventional cell.", "The remaining notes are on the crystal's structure and ground state.", "In a crystal of molecules, the gap in r²SCAN+rVV10 was typically 35 to 45% narrower than by G₀W₀ in our tests."], "values": {"r²SCAN_gap_without_the_coupling_eV": 2.25, "r²SCAN_gap_with_the_coupling_eV": 2.25, "valence_top_at": "near k = (0.31, 0, 0)", "conduction_bottom_at": "near k = (0.19, 0, 0)", "valence_spin_splitting_meV": 0, "conduction_spin_splitting_meV": 0}, "structure": {"cell": {"a": 4.408, "b": 8.63, "c": 21.985}, "sites": [["C", "4a", 0.0073, 0.0442, 0.3589], ["C", "4a", 0.0432, 0.8268, 0.1372], ["C", "4a", 0.0672, 0.9505, 0.9519], ["C", "4a", 0.0922, 0.1876, 0.3849], ["C", "4a", 0.1315, 0.9054, 0.3785], ["C", "4a", 0.1537, 0.0937, 0.9255], ["C", "4a", 0.1705, 0.3263, 0.7108], ["C", "4a", 0.1909, 0.8143, 0.9318], ["H", "4a", 0.0997, 0.4509, 0.512], ["H", "4a", 0.0652, 0.7975, 0.3571], ["H", "4a", 0.156, 0.7192, 0.5258], ["H", "4a", 0.0408, 0.3244, 0.9214], ["H", "4a", 0.1183, 0.7045, 0.9508], ["H", "4a", 0.1623, 0.0905, 0.7016], ["H", "4a", 0.2283, 0.5592, 0.7057], ["N", "4a", 0.0304, 0.2274, 0.9473], ["N", "4a", 0.2051, 0.5444, 0.1874], ["N", "4a", 0.2446, 0.8094, 0.1845], ["S", "4a", 0.0203, 0.5049, 0.3892], ["S", "4a", 0.0756, 0.8313, 0.7309]], "relaxed_in": "r²SCAN+rVV10", "starting_structure": "a measured one from the Crystallography Open Database"}, "ground_state": {"method": "r²SCAN+rVV10", "program": "dft", "energy_above_hull_meV_per_atom": 125, "magnetic_order": "none"}, "notes_on_the_results": {"notes": ["Without the coupling, neither edge is a threefold level that lies clear of the other bands, so no split-off energy is given.", "Spins at the valence edge: the band's two branches lie within 1 meV of each other. The edge is a valley away from the k-points at which time reversal makes them meet, so it has no linear coefficient.", "Spins at the conduction edge: the band's two branches lie within 1 meV of each other. The edge is a valley away from the k-points at which time reversal makes them meet, so it has no linear coefficient."]}, "run_times": {"this_property": ["r²SCAN single point, 2 runs (80 atoms): 15 s (18 k-points) and 45 s (56 k-points) on 16 vCPUs (Intel Xeon).", "r²SCAN single point with band energies, 3 runs (80 atoms, 18 k-points): from 15 s (bands at 41 k-points) to 56 s (bands at 22 k-points) on 16 vCPUs, summing to 95 s.", "r²SCAN+SOC single point with band energies (80 atoms, 18 k-points, with a search for the band edges over many further k-points): 5.8 min on 16 vCPUs (Intel Xeon).", "Together these used 2.2 vCPU-hours."]}}